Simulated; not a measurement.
{"formula": "CuSiO3", "space_group": "Pmma", "property": "core-level binding energy in X-ray photoemission", "of": {"line": "O 1s"}, "method": {"name": "HSE06 without the valence electrons' spin–orbit coupling, with a core electron taken out of one atom in a supercell of 80 atoms, and the valence electrons relaxed (ΔSCF)", "program": "dft", "known_error": "In our tests without moments, this calculation in HSE06 missed 25 measured lines of B to Ti by 0.45 eV on average, mostly on the low side."}, "notes": ["The spins were started in the crystal's antiferromagnetic order.", "Counted from the valence band's top, an energy tells as much of that top as of the atom's charge, and a spectrum that is counted from the Fermi level would lie higher.", "The sites of O are numbered as the structure lists them, and a value without a site is the mean over its atoms.", "The energies are the calculation's own, with no measured line to set their scale. In the supercell, the DFT code's search for a lower state of the electrons was off. Satellites, vibrations and surfaces are left out.", "The remaining notes are on the crystal's structure and ground state.", "A non-collinear magnetic order, of which none was calculated, may be lower.", "Without a U, the gap in r²SCAN+rVV10 of a compound with moments on an open d shell can be several times too narrow.", "r²SCAN+rVV10 can choose the wrong magnetic order, or give one to a crystal that really has none."], "values": {"binding_energy_from_the_valence_band_top_eV": 528.39, "binding_energy_from_the_valence_band_top_by_site_eV": {"O1": 529.2, "O2": 527.98}, "counted_from": "the valence band's top"}, "structure": {"cell": {"a": 8.578, "b": 2.833, "c": 4.613}, "sites": [["Cu", "2a", 0, 0, 0], ["Si", "2f", 0.25, 0.5, 0.4125], ["O", "2e", 0.25, 0, 0.6014], ["O", "4j", 0.0937, 0.5, 0.2165]], "relaxed_in": "r²SCAN+rVV10", "starting_structure": "a calculated one from the Materials Project"}, "ground_state": {"method": "r²SCAN+rVV10", "program": "dft", "energy_above_hull_meV_per_atom": 56, "magnetic_order": "antiferromagnetic"}, "notes_on_the_results": {"notes": ["The same calculation in plain r²SCAN gives a mean of 530.25 eV. Part of that difference is the core's own, and alike in all of the element's crystals.", "The hole leaves the supercell charged. The DFT code adds 0.62 eV for its periodic images, with the electrons' permittivity of 3.2 to 4.0 that it gives in PBEsol+U.", "The remaining notes are on the crystal's structure and ground state.", "An estimate puts this formula's other structure higher. It rests on a stored DFT result in the DFT code's r²SCAN, shifted by a fit to the scale of the DFT code's r²SCAN+rVV10. Only the shift depends on a structure that a learned potential relaxed."]}, "run_times": {"this_property": ["HSE06 single point (40 atoms, 32 k-points, spin-polarised): 57 s on 16 vCPUs (AMD EPYC).", "PBEsol+U DFPT permittivity and Born charges with their ground state (40 atoms, 48 k-points, 4×4×4 k-mesh for the field's response in a reduced basis, spin-polarised): 6.7 min on 32 vCPUs (AMD EPYC).", "pydefect, image-charge correction: 2 s on 4 vCPUs (AMD EPYC).", "HSE06 ΔSCF core-level binding energy from a ground state and a core-hole run, 2 runs (80 atoms, 16 k-points, spin-polarised): 32 to 95 min each on 32 vCPUs.", "r²SCAN+rVV10 single point (40 atoms, 32 k-points, spin-polarised): 15 s on 16 vCPUs (AMD EPYC).", "r²SCAN single point (40 atoms, 32 k-points, spin-polarised): 8 s on 16 vCPUs (AMD EPYC).", "r²SCAN ΔSCF core-level binding energy from a ground state and a core-hole run, 2 runs (80 atoms, 16 k-points, spin-polarised): 3.6 to 4.5 min each on 16 vCPUs (AMD EPYC).", "Together these used 74 vCPU-hours."]}}